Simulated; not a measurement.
{"formula": "KGeON", "space_group": "Pca2_1", "property": "Raman spectrum", "method": {"name": "harmonic modes at Γ, from force constants, Born charges and Raman tensors by perturbation theory in r²SCAN, with Placzek's formula for a powder's areas at 532 nm and 300 K, off resonance", "program": "The DFT code, with our own scripts for the modes, their symmetries and their areas", "known_error": "In our tests on 40 insulators, half of 110 measured Raman lines were met within 1.4%, and nine in ten within 7%; the line of largest area was the one that is measured strongest in 8 of 10 crystals (whose spectra we took from memory), and no efficiency was set against a measured one."}, "notes": ["Strongest means of largest area. Widths aren't calculated, and a narrow line may stand taller.", "Only a few kinds of bond are examined in naming a mode's motion, so it may also stretch others.", "Stability away from Γ wasn't calculated.", "The remaining notes are on the crystal's structure and ground state.", "The gap in r²SCAN is typically 20 to 30% too narrow, by our tests."], "values": {"lines_allowed_by_symmetry": 45, "strongest_line_cm-1": 248, "strongest_line_percent_of_area": 33, "strongest_line_efficiency_1e-9_per_cm_per_sr": 100, "total_efficiency_1e-9_per_cm_per_sr": 310, "lines": [{"frequency_cm-1": 74, "symmetry": "B1", "area_percent_of_strongest": 2, "kinetic_energy_and_motion": "K 64%, Ge 20%"}, {"frequency_cm-1": 101, "symmetry": "A2", "area_percent_of_strongest": "<1", "kinetic_energy_and_motion": "K 93%"}, {"frequency_cm-1": 107, "symmetry": "A1", "area_percent_of_strongest": "<1", "kinetic_energy_and_motion": "K 92%"}, {"frequency_cm-1": 110, "symmetry": "A2", "area_percent_of_strongest": "<1", "kinetic_energy_and_motion": "K 68%, O 15%"}, {"frequency_cm-1": 117, "symmetry": "B2", "area_percent_of_strongest": 8, "kinetic_energy_and_motion": "K 78%, O 15%"}, {"frequency_cm-1": 117, "symmetry": "A1", "area_percent_of_strongest": 8, "kinetic_energy_and_motion": "K 56%, Ge 21%, N 16%"}, {"frequency_cm-1": 120, "symmetry": "B1", "area_percent_of_strongest": "<1", "kinetic_energy_and_motion": "K 49%, O 24%, Ge 18%"}, {"frequency_cm-1": 137, "symmetry": "B2", "area_percent_of_strongest": "<1", "kinetic_energy_and_motion": "K 94%"}, {"frequency_cm-1": 150, "symmetry": "A2", "area_percent_of_strongest": "<1", "kinetic_energy_and_motion": "K 92%"}, {"frequency_cm-1": 154, "symmetry": "A1", "area_percent_of_strongest": 32, "kinetic_energy_and_motion": "Ge 39%, O 35%, K 19%"}, {"frequency_cm-1": 168, "symmetry": "A1", "area_percent_of_strongest": 8, "kinetic_energy_and_motion": "K 69%, Ge 21%"}, {"frequency_cm-1": 171, "symmetry": "B1", "area_percent_of_strongest": "<1", "kinetic_energy_and_motion": "K 75%"}, {"frequency_cm-1": 179, "symmetry": "B1", "area_percent_of_strongest": "<1", "kinetic_energy_and_motion": "K 73%"}, {"frequency_cm-1": 182, "symmetry": "B2", "area_percent_of_strongest": "<1", "kinetic_energy_and_motion": "K 75%"}, {"frequency_cm-1": 192, "symmetry": "A2", "area_percent_of_strongest": 13, "kinetic_energy_and_motion": "O 49%, Ge 38%"}, {"frequency_cm-1": 201, "symmetry": "A2", "area_percent_of_strongest": 6, "kinetic_energy_and_motion": "O 41%, K 26%, Ge 26%"}, {"frequency_cm-1": 214, "symmetry": "A1", "area_percent_of_strongest": 8, "kinetic_energy_and_motion": "N 32%, K 29%, O 26%"}, {"frequency_cm-1": 221, "symmetry": "B2", "area_percent_of_strongest": 2, "kinetic_energy_and_motion": "Ge 53%, O 29%"}, {"frequency_cm-1": 234, "symmetry": "A2", "area_percent_of_strongest": 3, "kinetic_energy_and_motion": "Ge 66%, O 22%"}, {"frequency_cm-1": 235, "symmetry": "B1", "area_percent_of_strongest": 6, "kinetic_energy_and_motion": "Ge 58%, O 39%"}, {"frequency_cm-1": 247, "symmetry": "B2", "area_percent_of_strongest": 5, "kinetic_energy_and_motion": "O 65%, Ge 30%"}, {"frequency_cm-1": 248, "symmetry": "A1", "area_percent_of_strongest": 100, "kinetic_energy_and_motion": "Ge 72%, O 25%"}, {"frequency_cm-1": 281, "symmetry": "B1", "area_percent_of_strongest": "<1", "kinetic_energy_and_motion": "O 75%, Ge 16%"}, {"frequency_cm-1": 286, "symmetry": "A1", "area_percent_of_strongest": 6, "kinetic_energy_and_motion": "O 74%, Ge 20%"}, {"frequency_cm-1": 287, "symmetry": "A2", "area_percent_of_strongest": "<1", "kinetic_energy_and_motion": "Ge 39%, N 33%, O 27%"}, {"frequency_cm-1": 287, "symmetry": "B2", "area_percent_of_strongest": 9, "kinetic_energy_and_motion": "O 68%, Ge 24%"}, {"frequency_cm-1": 317, "symmetry": "A2", "area_percent_of_strongest": "<1", "kinetic_energy_and_motion": "Ge 55%, O 35%"}, {"frequency_cm-1": 335, "symmetry": "B1", "area_percent_of_strongest": "<1", "kinetic_energy_and_motion": "N 69%, Ge 16%"}, {"frequency_cm-1": 338, "symmetry": "A1", "area_percent_of_strongest": "<1", "kinetic_energy_and_motion": "N 45%, O 33%, Ge 21%"}, {"frequency_cm-1": 367, "symmetry": "B2", "area_percent_of_strongest": "<1", "kinetic_energy_and_motion": "Ge 78%, O 18%"}, {"frequency_cm-1": 384, "symmetry": "A2", "area_percent_of_strongest": "<1", "kinetic_energy_and_motion": "N 47%, Ge 33%, O 20%"}, {"frequency_cm-1": 397, "symmetry": "B2", "area_percent_of_strongest": "<1", "kinetic_energy_and_motion": "N 85%"}, {"frequency_cm-1": 400, "symmetry": "B1", "area_percent_of_strongest": "<1", "kinetic_energy_and_motion": "Ge 82%, O 18%"}, {"frequency_cm-1": 685, "symmetry": "A1", "area_percent_of_strongest": 5, "kinetic_energy_and_motion": "N 87%; stretches Ge–N"}, {"frequency_cm-1": 725, "symmetry": "B1", "area_percent_of_strongest": "<1", "kinetic_energy_and_motion": "N 77%; stretches Ge–N"}, {"frequency_cm-1": 731, "symmetry": "B2", "area_percent_of_strongest": "<1", "kinetic_energy_and_motion": "O 55%, N 24%, Ge 21%; stretches Ge–O"}, {"frequency_cm-1": 734, "symmetry": "A2", "area_percent_of_strongest": 1, "kinetic_energy_and_motion": "O 77%, Ge 17%; stretches Ge–O"}, {"frequency_cm-1": 735, "symmetry": "B1", "area_percent_of_strongest": "<1", "kinetic_energy_and_motion": "O 74%; stretches Ge–O"}, {"frequency_cm-1": 754, "symmetry": "B2", "area_percent_of_strongest": "<1", "kinetic_energy_and_motion": "N 70%, O 26%; stretches Ge–N"}, {"frequency_cm-1": 762, "symmetry": "A1", "area_percent_of_strongest": "<1", "kinetic_energy_and_motion": "N 93%; stretches Ge–N"}, {"frequency_cm-1": 763, "symmetry": "A2", "area_percent_of_strongest": 1, "kinetic_energy_and_motion": "N 90%; stretches Ge–N"}, {"frequency_cm-1": 797, "symmetry": "A1", "area_percent_of_strongest": 63, "kinetic_energy_and_motion": "O 83%, Ge 17%; stretches Ge–O"}, {"frequency_cm-1": 813, "symmetry": "B1", "area_percent_of_strongest": 3, "kinetic_energy_and_motion": "N 98%; stretches Ge–N"}, {"frequency_cm-1": 839, "symmetry": "A2", "area_percent_of_strongest": 1, "kinetic_energy_and_motion": "N 95%; stretches Ge–N"}, {"frequency_cm-1": 846, "symmetry": "B2", "area_percent_of_strongest": 1, "kinetic_energy_and_motion": "N 94%; stretches Ge–N"}], "optical_modes_by_where_symmetry_allows_them": {"Raman": "12A2", "Raman and infrared": "11A1 + 11B1 + 11B2"}, "mean_electronic_permittivity": 3.36}, "structure": {"cell": {"a": 5.744, "b": 8.073, "c": 5.23}, "sites": [["K", "4a", 0.0461, 0.1372, 0], ["Ge", "4a", 0.091, 0.5949, 0.0302], ["O", "4a", 0.0295, 0.8044, 0.9964], ["N", "4a", 0.127, 0.5413, 0.3748]], "relaxed_in": "r²SCAN", "starting_structure": "a calculated one from the Materials Project"}, "ground_state": {"method": "r²SCAN", "program": "dft", "energy_above_hull_meV_per_atom": 0, "magnetic_order": "none"}, "notes_on_the_results": {"notes": ["In the vibration at 248 cm⁻¹, with the largest move of an atom taken as 0.1 Å, the first-order changes of length include +0.03 Å for Ge–N (1.85 to 1.86 Å long), −0.08 to +0.04 Å for K–O (2.67 to 3.00 Å long, and changing most at 2.69) and −0.04 Å for K–N (2.86 Å long).", "Polar modes are given at their transverse frequencies, with only the Raman area that is scattered within about 15 cm⁻¹ of those. Their longitudinal and oblique waves scatter at other frequencies, up to 864 cm⁻¹, and are left out of the lines, the total and the shares."]}, "run_times": {"this_property": ["r²SCAN DFPT Γ-point phonons, permittivity and Born charges with their ground state (16 atoms, 36 k-points, further k-points of its own for the field's response): 3.5 min on 4 vCPUs (Intel Xeon Platinum 8375C).", "r²SCAN DFPT Raman tensors and χ⁽²⁾ with their ground state (16 atoms, 18 k-points, 120-point k-mesh for the density and further k-points of its own for the field's response): 1.7 min on 16 vCPUs (Intel Xeon).", "Together these used 41 vCPU-minutes."]}}